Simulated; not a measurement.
{"formula": "Sr2AgNpO6", "space_group": "C2/m", "property": "refractive index and optical absorption", "method": {"name": "r²SCAN by independent particles, moved to HSE06's gap, without excitons, local fields, phonons or spin–orbit coupling", "program": "dft", "known_error": "We have no test on magnets, and in our tests on 54 other crystals with direct gaps over 1.2 eV, it missed the refractive index measured below the gap by 3% on average."}, "notes": ["Spin–orbit coupling, which is left out, splits a partly filled f shell, and may change the gap and this spectrum markedly.", "The onsets share the error of HSE06's gap. We have no test on such magnets, and in our tests on four magnetic dioxides of actinides HSE06 missed the measured gap by 0.3 eV on average.", "The remaining notes are on the crystal's structure and ground state.", "A partly filled 5f shell has several states in r²SCAN, and a calculation can end in one that is up to 0.1 eV per atom above the lowest, with another gap and another ranking of the magnetic orders.", "The ground state's moments on neptunium are the spins alone, without the orbital moments that spin–orbit coupling brings. The real moments on neptunium, and their order, may be quite different, or they may vanish.", "r²SCAN puts the filled 5f levels of neptunium too high and the empty ones too low, so the real gap may be much wider than r²SCAN's, as it was by 1.5 to 2 eV in our tests of three dioxides.", "r²SCAN can choose the wrong magnetic order, or give one to a crystal that really has none."], "caution": "Some of these results are doubtful; see the notes after them.", "values": {"refractive_index_at_long_wavelengths": 2.26, "electronic_permittivity": 5.11, "refractive_index_at_589_nm": 2.47, "refractive_index_at_589_nm_by_polarisation": {"nearly perpendicular to the bc plane": 2.15, "along b": 2.57, "at 3° from c": 2.65}, "birefringence_at_long_wavelengths": 0.295, "birefringence_at_589_nm": 0.5, "abbe_number": null, "onset_of_direct_absorption_at_1_per_μm_eV": 2.52, "onset_above_band_gap_eV": 1.01, "onset_of_direct_absorption_at_10_per_μm_eV": 2.96, "direct_absorption_at_589_nm_per_μm": 0.74, "efficiency_of_an_ideal_solar_cell_0.5_μm_thick_by_direct_absorption_percent": 7.6}, "structure": {"cell": {"a": 10.745, "b": 5.763, "c": 5.822, "beta": 123.21}, "sites": [["Ag", "2a", 0, 0, 0], ["Sr", "4i", 0.2518, 0, 0.7241], ["Np", "2d", 0, 0.5, 0.5], ["O", "4i", 0.292, 0, 0.1837], ["O", "8j", 0.0635, 0.2506, 0.3183]], "relaxed_in": "r²SCAN", "starting_structure": "a calculated one from the Alexandria database"}, "ground_state": {"method": "r²SCAN", "program": "dft", "energy_above_hull_meV_per_atom": 48, "magnetic_order": "antiferromagnetic"}, "notes_on_the_results": {"notes": ["Every transition is moved up by 1.20 eV, which makes the least direct gap 2.05 eV, as in HSE06. The band gap in HSE06 is 1.51 eV, and without phonons nothing is absorbed between the two.", "The transition across r²SCAN's least direct gap is forbidden or nearly so: its Kane energy 2|p|²/m is under 0.01 eV. No transition at that point up to 3.0 eV higher has a mean Kane energy of 1 eV.", "Direct absorption that is under 1 per μm, but can still matter in a thick piece, begins at the least direct gap of 2.05 eV.", "Some polarisation reaches 1 per μm at 2.49 eV, and at 2.71 eV all of them do, a spread of 0.22 eV. The first polarisation lies along b and the last at 23° from a, 90° apart.", "Up to 9 eV, the mean ε₂, smoothed by 0.1 eV, has peaks of 5.8 at 3.2 eV, 3.4 at 3.9 eV, 4.1 at 4.9 eV and 3.2 at 6.6 eV.", "Light of 589 nm lies above the direct gap, so the index there is the real part of a complex one, which we haven't tested and which can change fast with the wavelength. The mean index rises by 0.3099 from 656 to 486 nm, for an Abbe number of 4.7, which doesn't count, since the crystal absorbs at or near those wavelengths.", "Sunlight (AM1.5G) offers 28.6 mA/cm² above the band gap of 1.51 eV, of which a film 500 nm thick on a mirror, with no reflection at its front, absorbs 7.1 by direct transitions. With only the radiative loss of a perfect absorber with that gap, a film's efficiency would be 7.6%. With so indirect a gap a real film also absorbs with a phonon's help, as silicon does, and could be far more efficient. That is as uncertain as the absorption near the edge.", "The shift exceeds the gap that it corrects, so the strength of the absorption near the edge is uncertain. Where that absorption is strong, the index is uncertain too, even at long wavelengths. In a magnet one shift for all transitions is crude, and those within an ion's own shell, which colour many such crystals, are missing. With Np, spin–orbit coupling could lower the edge by anything from almost nothing to about 1.2 eV, and no value from this spectrum is corrected for that. If p, d or f levels of Np form a band edge, spin–orbit coupling mixes them, which can brighten a weak or forbidden transition, though not one that parity forbids, and can shrink the spread between polarisations. r²SCAN misplaces the f levels of Np, so the transitions from or to them are unreliable."]}, "run_times": {"this_property": ["HSE06 single point with band energies, 2 runs (20 atoms, 24 k-points, bands at 8 k-points, spin-polarised): 5.5 to 6.2 min each on 16 vCPUs (Intel Xeon).", "PBEsol+U single point, 4 runs (20 atoms, 8 k-points, spin-polarised): 19 to 29 s each on 4 vCPUs (Intel Xeon), summing to 90 s.", "PBEsol+U search for the lowest filling of the orbitals (20 atoms, 8 k-points, spin-polarised, light settings): 25 s on 4 vCPUs (Intel Xeon).", "r²SCAN single point with independent-particle optics, 2 runs (20 atoms, 150 k-points, spin-polarised): 67 s (1 k-point for the optics, 71 empty bands) and 15 min (108 empty bands, k·p interpolation between the k-points) on 16 vCPUs (Intel Xeon).", "Together these used 7.5 vCPU-hours."]}}